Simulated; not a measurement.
{"molecule": "Pt(PMe3)", "what": "The cross section and rate for the ionisation of (trimethylphosphine)platinum by electrons, with its polarisability, in the gas", "formula": "C3H9PPt", "ligands": {"PMe3": "trimethylphosphine"}, "about": "Each species is calculated as one molecule in vacuum, in its lowest form found. Molecules are chosen to fill series, and some have never been made.", "series": ["The ions of M(PMe3), in the gas", "The ions of PtL (L neutral), in the gas", "The ions of Pt(CO)ₙ(PMe3), in the gas"], "method": {"structure": "The lowest form found of the neutral, a singlet, from starts that the learned potential OrbMol-v2 proposed. It was relaxed in ωB97X-D3(BJ), in PySCF.", "cross_section": "The binary-encounter-Bethe (BEB) model of Kim and Rudd (Phys. Rev. A 50, 3954), a formula with no fitted constant, on the binding and kinetic energies of Hartree–Fock orbitals from PySCF 2.15.1. Those are in def2-TZVP. The level with the largest share (99%) of the orbital that ωB97X-D3(BJ)'s ion lacks is moved to ωB97M-V's vertical ionisation energy, as is any that lies above that, and the others keep Hartree–Fock's energies, which are often too deep. The rates depend strongly on those levels, so they're rougher than the peak. It's the total over all the ions that a collision gives, but leaves out excitation followed by autoionisation. Orbitals of like energies are listed together. Atoms beyond Ne have that basis uncontracted, and SBKJC core potentials, after Huo and Kim (Chem. Phys. Lett. 319, 576). Ionisation from those cores is left out.", "on_G₀W₀'s_levels": "The same sum, on ωB97X-D3(BJ)'s orbitals in that basis, with their binding energies from PySCF's G₀W₀ (density-fitted, by analytic continuation), and with no level moved. Each estimates a band of the photoelectron spectrum, without spin–orbit coupling, though beyond about 20 eV a real band often breaks up into satellites. Levels that DFT puts deeper than 40 eV only keep DFT's energies, and are marked so. A level's make-up is Löwdin's, in the free atoms' orbitals.", "dipole_and_polarisability": "ωB97M-V without its VV10 term, in PySCF, with all electrons in x2c-TZVPPall and diffuse functions. The polarisability is the electronic part alone, from the dipole in small static fields."}, "checks_against_measurements": ["On 1 measured peak cross section of a transition metal's compound, BEB on Hartree–Fock's levels is off by 0.30 Å² (2.0%), but that is too few to judge. BEB on G₀W₀'s levels is off by 9.7%.", "The rates, and the cross sections away from the peak, aren't checked.", "On 23 measured first photoelectron bands of transition metals' compounds (mostly closed shells), G₀W₀ is off by a mean of 0.25 eV (2.6%) and at most 0.7 eV, which passes the limit of 5% that was set beforehand. Their deeper levels aren't checked.", "On 16 measured polarisabilities (of hydrides, halides, three metallocenes and OsO4), ωB97M-V is off by a mean of 0.31 Å³ (3.6%), which passes the limit of 6% that was set beforehand, as do its trends. It had no case like this one, so this counts as unchecked."], "doubts": ["Some of these results are doubtful; see the notes after them."], "vertical_ionisation_energy_eV": {"ωB97M-V": 6.91, "PBE0-D3(BJ)": 7.02, "r²SCAN-D4": 7.21, "B2GP-PLYP-D3(BJ)": 7.27, "CCSD(T)": 7.34}, "Hartree–Fock_orbitals_[binding_eV,kinetic_eV,electrons]": [[7.2, 34.8, 2, "moved to the ionisation energy"], [8.7, 60.7, 4], [9.4, 57.6, 4], [12.4, 37.5, 2], [13.0, 29.7, 4], [14.7, 27.6, 2], [15.2, 26.3, 4], [16.0, 24.1, 4], [16.6, 22.8, 2], [20.0, 23.2, 2], [25.6, 33.6, 4], [28.2, 24.8, 2], [67.8, 63.3, 6], [117.5, 48.7, 2], [305.4, 435.9, 6]], "BEB_cross_section_Å²": {"8 eV": 0.332, "10 eV": 1.35, "12 eV": 2.76, "15 eV": 5.04, "20 eV": 9.43, "30 eV": 15.4, "50 eV": 19.9, "70 eV": 20.6, "100 eV": 19.8, "200 eV": 15.5, "500 eV": 9.01, "1000 eV": 5.44}, "its_peak": {"eV": 69, "Å²": 20.6}, "BEB_rate_coefficient_for_Maxwellian_electrons_m³_per_s": {"kT = 2 eV": {"value": 1.6e-15, "with_the_methods'_highest_and_lowest_ionisation_energies": [1.3e-15, 1.6e-15]}, "kT = 3 eV": {"value": 8.4e-15, "with_the_methods'_highest_and_lowest_ionisation_energies": [7.6e-15, 8.4e-15]}, "kT = 5 eV": {"value": 4e-14, "with_the_methods'_highest_and_lowest_ionisation_energies": [3.7e-14, 4e-14]}, "kT = 10 eV": {"value": 1.7e-13, "with_the_methods'_highest_and_lowest_ionisation_energies": [1.6e-13, 1.7e-13]}}, "on_G₀W₀'s_levels": {"G₀W₀_levels_[binding_eV,kinetic_eV,electrons,make-up]": [[7.1, 35.8, 2, "44% Pt 5d, 41% Pt 6s"], [7.2, 59.8, 4, "99% Pt 5d"], [8.2, 57.0, 4, "89% Pt 5d"], [11.5, 37.1, 2, "34% Pt 5d, 31% P 3p"], [12.2, 30.0, 4, "57% C 2p"], [13.9, 28.2, 2, "59% C 2p, 39% H 1s"], [14.3, 26.8, 4, "59% C 2p, 36% H 1s"], [15.0, 24.3, 4, "58% C 2p, 29% H 1s"], [15.5, 23.0, 2, "54% C 2p, 29% H 1s"], [18.1, 24.1, 2, "34% C 2p, 27% P 3s"], [22.6, 34.4, 4, "52% C 2s, 36% H 1s"], [24.5, 24.3, 2, "40% C 2s, 24% P 3s"], [60.5, 64.1, 6, "100% Pt 5p", "DFT's"], [106.2, 50.1, 2, "99% Pt 5s", "DFT's"], [279.5, 435.5, 6, "99% C 1s", "DFT's"]], "BEB_cross_section_Å²": {"8 eV": 0.527, "10 eV": 2.37, "12 eV": 4.12, "15 eV": 7.06, "20 eV": 12.2, "30 eV": 18.8, "50 eV": 23.4, "70 eV": 23.9, "100 eV": 22.8, "200 eV": 17.6, "500 eV": 10.2, "1000 eV": 6.11}, "its_peak": {"eV": 65, "Å²": 24.0}, "BEB_rate_coefficient_for_Maxwellian_electrons_m³_per_s": {"kT = 2 eV": 2.4e-15, "kT = 3 eV": 1.2e-14, "kT = 5 eV": 5.4e-14, "kT = 10 eV": 2.1e-13}, "agreement": "Its first level, at 7.13 eV, is 1% below ωB97M-V's vertical ionisation energy without its spin–orbit shift. Its peak is 16% above that on Hartree–Fock's levels, and its rate at kT = 3 eV is 46% above theirs."}, "in_ωB97M-V": {"dipole_moment_D": 2.13, "mean_polarisability_Å³": 16.0}, "atoms_in_ωB97X-D3(BJ)_Å": "Pt 0.000 0.000 0.000; C 2.614 1.919 0.737; P 1.721 1.053 -0.592; C 3.033 0.055 -1.364; C 1.457 2.374 -1.816; H 2.926 1.189 1.497; H 3.499 2.443 0.343; H 1.938 2.644 1.213; H 3.355 -0.724 -0.658; H 3.895 0.681 -1.642; H 2.631 -0.438 -2.260; H 0.752 3.110 -1.406; H 1.014 1.941 -2.724; H 2.406 2.873 -2.070", "notes_on_the_results": {"doubts": ["ωB97M-V is 0.43 eV from CCSD(T) for the vertical ionisation energy, so the main value is unsure."]}, "run_times": ["ωB97X-D3(BJ) relaxations of a neutral species, with its vibrations, and its single points in four functionals and with spin–orbit coupling, and its ions at that structure, its Hartree–Fock orbitals and its dipole in small fields, in PySCF (14 atoms): 557 s on 8 vCPUs (AMD EPYC).", "ωB97X-D3(BJ) single points of a neutral and its cation, with the neutral's Hartree–Fock orbitals and G0W0 levels, in PySCF (14 atoms): 90 s on 8 vCPUs (AMD EPYC)."]}